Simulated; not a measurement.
{"formula": "Na2HfTeO6", "space_group": "R-3", "property": "Bader charges", "method": {"name": "r²SCAN, with Bader's analysis of the density", "program": "our DFT code", "known_error": "In our tests on over 100 crystals, our DFT code's and VASP's mean charges of an element differed by 0.01 e in the median, and by about 0.3 e at most, in perchlorates, where our DFT code's match a calculation with all the electrons."}, "notes": ["A Bader charge is not an oxidation state: in a salt it's usually smaller, and in an alloy it also counts how the atoms share the space.", "Our own script averages the atoms' charges, and gives any maximum of the density on a bond between two like atoms of a non-metal or metalloid to those atoms.", "The values leave out spin–orbit coupling.", "The remaining notes are on the crystal's structure and ground state.", "The gap in r²SCAN is typically 20 to 30% too narrow, by our tests."], "structure": {"cell": {"a": 5.504, "c": 13.571}, "sites": [["Na", "6c", 0, 0, 0.252], ["Hf", "3a", 0, 0, 0], ["Te", "3b", 0, 0, 0.5], ["O", "18f", 0.0146, 0.436, 0.2475]], "relaxed_in": "r²SCAN", "starting_structure": "a calculated one, made by putting other elements into a structure from the Materials Project or the Crystallography Open Database and relaxing it with the learned potential PET-OMat"}, "values": {"mean_charges_e": {"Na": 0.89, "Hf": 2.75, "Te": 3.55, "O": -1.35}, "mean_basin_volumes_Å3": {"Na": 8.1, "Hf": 9.8, "Te": 8.1, "O": 14.1}}, "ground_state": {"method": "r²SCAN", "program": "our DFT code", "energy_above_hull_meV_per_atom": 0, "magnetic_order": "none"}, "run_times": {"this_property": ["Our DFT code, r²SCAN single point with Bader charges (10 atoms, 7×7×7 k-mesh): 10 s on 4 vCPUs (AMD EPYC)."]}}